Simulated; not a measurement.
{"formula": "CuMnIn4Se8", "space_group": "R3m", "property": "band gap", "method": {"name": "HSE06, without phonons or spin–orbit coupling", "program": "dft", "known_error": "In our tests HSE06 and r²SCAN disagreed on which magnets are half-metals, as on Co₂MnSi and Co₂FeSi, and we have no test of one spin's gap against measurement."}, "notes": ["HSE06 exaggerates a metal's splitting of the spins, and can make a half-metal of one that really has no such gap, or no moments.", "The calculation keeps the crystal's symmetry, so it could miss a gap that needs orbitals or charges to order, or atoms to pair.", "The remaining notes are on the crystal's structure and ground state.", "Without a U, r²SCAN+rVV10 can turn an insulating sulfide or selenide with moments into a metal, as r²SCAN did GaV₄S₈ in our tests, though most such metals had no gap in HSE06 either.", "r²SCAN+rVV10 can give a metal moments that are too large, or that the real one lacks, and can choose the wrong order."], "caution": "The crystal's structure or ground state is in some doubt; see the notes after the results.", "structure": {"cell": {"a": 7.865, "c": 19.09}, "sites": [["Cu", "3a", 0, 0, 0], ["Mn", "3a", 0, 0, 0.3709], ["In", "3a", 0, 0, 0.755], ["In", "9b", 0.159, 0.841, 0.2127], ["Se", "3a", 0, 0, 0.1281], ["Se", "3a", 0, 0, 0.6188], ["Se", "9b", 0.1507, 0.8493, 0.4597], ["Se", "9b", 0.1715, 0.8285, 0.9637]], "relaxed_in": "r²SCAN+rVV10", "starting_structure": "a calculated one from the Alexandria database"}, "values": {"band_gap_eV": 0.0, "gap_of_one_spin_eV": 0.93}, "ground_state": {"method": "r²SCAN+rVV10", "program": "dft", "energy_above_hull_meV_per_atom": 20, "band_gap_eV": 0.0, "magnetic_order": "ferromagnetic"}, "notes_on_the_results": {"notes": ["The valence and conduction bands overlap, by at least 0.25 eV.", "It is a half-metal in HSE06: the minority spin has a gap of 0.93 eV, with the Fermi level about 0.6 eV above the gap's lower edge.", "In r²SCAN+rVV10 it isn't a half-metal.", "The remaining notes are on the crystal's structure and ground state.", "The Mn ions lie on a symmetry axis and, by a rough count from the net moment, may have their d level partly filled. Uniform strains that split it led to no clearly lower state, but no run started from a Jahn–Teller distortion that alternates from ion to ion. So r²SCAN+rVV10 could have missed a gap that needs such a distortion, or an order of the orbitals or charges."]}, "run_times": {"this_property": ["HSE06 single point with band energies (14 atoms, 50 k-points, bands at 7 k-points, spin-polarised): 5.7 min on 16 vCPUs (Intel Xeon).", "HSE06 single point with band energies (14 atoms, 50 k-points, bands at 7 k-points, spin-polarised): 3.3 min on 32 vCPUs (Intel Xeon).", "PBEsol+U single point, 2 runs (14 atoms, 2×2×2 k-mesh, spin-polarised): 14 to 15 s each on 4 vCPUs (Intel Xeon).", "PBEsol+U search for the lowest filling of the orbitals (14 atoms, 2×2×2 k-mesh, spin-polarised, light settings): 22 s on 4 vCPUs (Intel Xeon).", "Together these used 3.3 vCPU-hours."]}}